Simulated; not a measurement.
{"series": "Ions by the loss of Cl from IrHₙCl2, in the gas", "what_changes": "the number of H ligands, n", "about": "These values are gathered from the members' own records, and the series may have further members that aren't given here. A pair of members is compared in the methods that have both. The methods disagree on it if two put it in opposite orders, each by more than any stated margin, and it's otherwise too close to tell if one is within that margin. Signs are counted likewise. A percentage is null where the mean size is within the margin. Agreement between methods doesn't show that they're right.", "quantities": [{"quantity": "the threshold at 0 K of dissociative attachment, with the electron on what is lost, in eV", "methods_and_checks": ["A threshold is the least energy that an electron has to bring for the parts at rest, with no barrier or resonance calculated, and a negative one means that the step gives out energy. Single points in PySCF, in a triple-zeta basis with diffuse functions (quadruple zeta for CCSD(T)), on ωB97X-D3(BJ) structures, with a shared spin–orbit shift and, unless the value is vertical, zero-point energy. A member may never have been made. Each ion has the lowest form that any start reached. Other isomers weren't searched for, and may lie lower. Thresholds of attachment aren't checked against measurements."], "members": [{"member": "e⁻ + IrCl2 → IrCl + Cl⁻", "ωB97M-V": 0.33, "PBE0-D3(BJ)": 0.5, "r²SCAN-D4": 0.61, "B2GP-PLYP-D3(BJ)": 0.4, "CCSD(T)": 0.44}, {"member": "e⁻ + IrHCl2 → IrHCl + Cl⁻", "ωB97M-V": 0.12, "PBE0-D3(BJ)": 0.34, "r²SCAN-D4": 0.55, "B2GP-PLYP-D3(BJ)": 0.26, "CCSD(T)": 0.25}, {"member": "e⁻ + IrH2Cl2 → IrH2Cl + Cl⁻", "ωB97M-V": -0.21, "PBE0-D3(BJ)": 0.0, "r²SCAN-D4": 0.11, "B2GP-PLYP-D3(BJ)": -0.11, "CCSD(T)": -0.18}], "agreement": {"margin": 0.05, "all methods": {"on_each_member's_sign": {"agree": 2, "disagree": 1}, "on_each_pair's_order": {"agree": 3, "disagree": 0}}, "PBE0-D3(BJ) against ωB97M-V": {"on_each_member's_sign": {"agree": 2, "disagree": 0, "too_close_to_tell": 1}, "on_each_pair's_order": {"agree": 3, "disagree": 0}, "mean_difference": 0.2, "mean_absolute_difference_as_percent_of_the_mean_size": 90.9, "mean_absolute_difference_in_changes_between_members_as_percent_of_their_mean_size": 9.3}, "r²SCAN-D4 against ωB97M-V": {"on_each_member's_sign": {"agree": 2, "disagree": 1}, "on_each_pair's_order": {"agree": 3, "disagree": 0}, "mean_difference": 0.343, "mean_absolute_difference_as_percent_of_the_mean_size": 156.1, "mean_absolute_difference_in_changes_between_members_as_percent_of_their_mean_size": 27.8}, "B2GP-PLYP-D3(BJ) against ωB97M-V": {"on_each_member's_sign": {"agree": 3, "disagree": 0}, "on_each_pair's_order": {"agree": 3, "disagree": 0}, "mean_difference": 0.103, "mean_absolute_difference_as_percent_of_the_mean_size": 47.0, "mean_absolute_difference_in_changes_between_members_as_percent_of_their_mean_size": 13.0}, "CCSD(T) against ωB97M-V": {"on_each_member's_sign": {"agree": 3, "disagree": 0}, "on_each_pair's_order": {"agree": 3, "disagree": 0}, "mean_difference": 0.09, "mean_absolute_difference_as_percent_of_the_mean_size": 40.9, "mean_absolute_difference_in_changes_between_members_as_percent_of_their_mean_size": 18.5}}}, {"quantity": "the threshold at 0 K of dissociative ionisation, in eV", "methods_and_checks": ["A threshold is the least energy that an electron has to bring for the parts at rest, with no barrier or resonance calculated, and a negative one means that the step gives out energy. Single points in PySCF, in a triple-zeta basis with diffuse functions (quadruple zeta for CCSD(T)), on ωB97X-D3(BJ) structures, with a shared spin–orbit shift and, unless the value is vertical, zero-point energy. A member may never have been made. Each ion has the lowest form that any start reached. Other isomers weren't searched for, and may lie lower. The check that follows covers only the members that are marked as within it. On 16 measured thresholds of dissociative ionisation (of halomethanes, three hydrides and three carbonyls), ωB97M-V is off by a mean of 0.25 eV (2.1%), which passes the limit of 3% that was set beforehand, as do its trends."], "members": [{"member": "e⁻ + IrCl2 → IrCl⁺ + Cl + 2 e⁻", "ωB97M-V": 12.94, "PBE0-D3(BJ)": 12.98, "r²SCAN-D4": 13.23, "B2GP-PLYP-D3(BJ)": 13.0, "CCSD(T)": 12.99}, {"member": "e⁻ + IrHCl2 → IrHCl⁺ + Cl + 2 e⁻", "ωB97M-V": 12.76, "PBE0-D3(BJ)": 12.83, "r²SCAN-D4": 13.04, "B2GP-PLYP-D3(BJ)": 12.81, "CCSD(T)": 12.81}, {"member": "e⁻ + IrH2Cl2 → IrH2Cl⁺ + Cl + 2 e⁻", "ωB97M-V": 12.49, "PBE0-D3(BJ)": 12.54, "r²SCAN-D4": 12.64, "B2GP-PLYP-D3(BJ)": 12.46, "CCSD(T)": 12.46}], "agreement": {"margin": 0.05, "all methods": {"on_each_member's_sign": {"agree": 3, "disagree": 0}, "on_each_pair's_order": {"agree": 3, "disagree": 0}}, "PBE0-D3(BJ) against ωB97M-V": {"on_each_member's_sign": {"agree": 3, "disagree": 0}, "on_each_pair's_order": {"agree": 3, "disagree": 0}, "mean_difference": 0.0533, "mean_absolute_difference_as_percent_of_the_mean_size": 0.4, "mean_absolute_difference_in_changes_between_members_as_percent_of_their_mean_size": 6.7}, "r²SCAN-D4 against ωB97M-V": {"on_each_member's_sign": {"agree": 3, "disagree": 0}, "on_each_pair's_order": {"agree": 3, "disagree": 0}, "mean_difference": 0.24, "mean_absolute_difference_as_percent_of_the_mean_size": 1.9, "mean_absolute_difference_in_changes_between_members_as_percent_of_their_mean_size": 31.1}, "B2GP-PLYP-D3(BJ) against ωB97M-V": {"on_each_member's_sign": {"agree": 3, "disagree": 0}, "on_each_pair's_order": {"agree": 3, "disagree": 0}, "mean_difference": 0.0267, "mean_absolute_difference_as_percent_of_the_mean_size": 0.4, "mean_absolute_difference_in_changes_between_members_as_percent_of_their_mean_size": 20.0}, "CCSD(T) against ωB97M-V": {"on_each_member's_sign": {"agree": 3, "disagree": 0}, "on_each_pair's_order": {"agree": 3, "disagree": 0}, "mean_difference": 0.0233, "mean_absolute_difference_as_percent_of_the_mean_size": 0.3, "mean_absolute_difference_in_changes_between_members_as_percent_of_their_mean_size": 17.8}}}, {"quantity": "the threshold at 0 K of dissociative attachment, with the electron on what remains, in eV", "methods_and_checks": ["A threshold is the least energy that an electron has to bring for the parts at rest, with no barrier or resonance calculated, and a negative one means that the step gives out energy. Single points in PySCF, in a triple-zeta basis with diffuse functions (quadruple zeta for CCSD(T)), on ωB97X-D3(BJ) structures, with a shared spin–orbit shift and, unless the value is vertical, zero-point energy. A member may never have been made. Each ion has the lowest form that any start reached. Other isomers weren't searched for, and may lie lower. Thresholds of attachment aren't checked against measurements."], "members": [{"member": "e⁻ + IrCl2 → IrCl⁻ + Cl", "note": "The doublet of IrCl⁻ lies too close to its quartet to be sure of its spin.", "ωB97M-V": 2.16, "PBE0-D3(BJ)": 2.18, "r²SCAN-D4": 2.24, "B2GP-PLYP-D3(BJ)": 2.03, "CCSD(T)": 1.97}, {"member": "e⁻ + IrHCl2 → IrHCl⁻ + Cl", "ωB97M-V": 0.98, "PBE0-D3(BJ)": 1.26, "r²SCAN-D4": 1.45, "B2GP-PLYP-D3(BJ)": 1.07, "CCSD(T)": 1.05}, {"member": "e⁻ + IrH2Cl2 → IrH2Cl⁻ + Cl", "ωB97M-V": 0.82, "PBE0-D3(BJ)": 1.06, "r²SCAN-D4": 1.23, "B2GP-PLYP-D3(BJ)": 0.87, "CCSD(T)": 0.8}], "agreement": {"margin": 0.05, "all methods": {"on_each_member's_sign": {"agree": 3, "disagree": 0}, "on_each_pair's_order": {"agree": 3, "disagree": 0}}, "PBE0-D3(BJ) against ωB97M-V": {"on_each_member's_sign": {"agree": 3, "disagree": 0}, "on_each_pair's_order": {"agree": 3, "disagree": 0}, "mean_difference": 0.18, "mean_absolute_difference_as_percent_of_the_mean_size": 13.6, "mean_absolute_difference_in_changes_between_members_as_percent_of_their_mean_size": 19.4}, "r²SCAN-D4 against ωB97M-V": {"on_each_member's_sign": {"agree": 3, "disagree": 0}, "on_each_pair's_order": {"agree": 3, "disagree": 0}, "mean_difference": 0.32, "mean_absolute_difference_as_percent_of_the_mean_size": 24.2, "mean_absolute_difference_in_changes_between_members_as_percent_of_their_mean_size": 29.1}, "B2GP-PLYP-D3(BJ) against ωB97M-V": {"on_each_member's_sign": {"agree": 3, "disagree": 0}, "on_each_pair's_order": {"agree": 3, "disagree": 0}, "mean_difference": 0.00333, "mean_absolute_difference_as_percent_of_the_mean_size": 6.8, "mean_absolute_difference_in_changes_between_members_as_percent_of_their_mean_size": 16.4}, "CCSD(T) against ωB97M-V": {"on_each_member's_sign": {"agree": 3, "disagree": 0}, "on_each_pair's_order": {"agree": 3, "disagree": 0}, "mean_difference": -0.0467, "mean_absolute_difference_as_percent_of_the_mean_size": 7.1, "mean_absolute_difference_in_changes_between_members_as_percent_of_their_mean_size": 19.4}}}]}